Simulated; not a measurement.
{"formula": "Rb2CuHgBr5", "space_group": "Cmc2_1", "property": "electric field gradients and quadrupole couplings", "method": {"name": "r²SCAN+rVV10", "program": "dft", "known_error": "These runs use's own PAW data, which differ from the ground state's."}, "notes": ["The gradients are for atoms at rest. Vzz is the tensor's principal value of largest size. A coupling is the size of eQVzz/h, for the isotope's tabulated quadrupole moment Q (Stone, IAEA, INDC(NDS)-0833, 2021). A site's number counts its element's sites in the structure's order.", "Spin–orbit coupling is left out, which can move the gradients at and beside Hg. In our tests it moved some heavy elements' by next to nothing, and Bi's in Bi₂Se₃ by over half.", "We haven't compared a gradient at Hg with measurement, so the known error doesn't cover it.", "The remaining notes are on the crystal's structure and ground state.", "r²SCAN binds monovalent Cu in halides too weakly against divalent Cu and the metal, by 0.3 to 0.5 eV for each Cu atom in our tests against measurement. So it makes the real CuCl, CuBr and CuI unstable, and halides with less Cu too stable.", "r²SCAN+rVV10 puts Cu's and Ag's filled d levels too high, so such a compound's gap is typically 1 to 2 eV too narrow, and can close."], "structure": {"cell": {"a": 4.33, "b": 18.998, "c": 13.745}, "sites": [["Rb", "4a", 0, 0.1183, 0], ["Rb", "4a", 0, 0.1296, 0.3747], ["Cu", "4a", 0, 0.4401, 0.2823], ["Hg", "4a", 0, 0.2047, 0.6745], ["Br", "4a", 0, 0.0601, 0.6906], ["Br", "4a", 0, 0.2966, 0.0381], ["Br", "4a", 0, 0.3089, 0.3243], ["Br", "4a", 0, 0.3453, 0.6868], ["Br", "4a", 0, 0.4955, 0.9296]], "relaxed_in": "r²SCAN+rVV10", "starting_structure": "a calculated one from the Alexandria database"}, "values": {"sites": {"Rb1": {"Vzz_1e21_V_per_m2": -2.88, "asymmetry": 0.47, "isotope": "87Rb", "quadrupole_coupling_size_MHz": 9.3, "highest_NQR_line_MHz": 4.82}, "Rb2": {"Vzz_1e21_V_per_m2": 1.8, "asymmetry": 0.65, "isotope": "87Rb", "quadrupole_coupling_size_MHz": 5.8, "highest_NQR_line_MHz": 3.1}, "Cu": {"Vzz_1e21_V_per_m2": 3.52, "asymmetry": 0.62, "isotope": "63Cu", "quadrupole_coupling_size_MHz": 18.7, "highest_NQR_line_MHz": 9.94}, "Hg": {"Vzz_1e21_V_per_m2": -16.0, "asymmetry": 0.4, "Vzz_axis": "along b (towards a neighbouring Br)", "isotope": "201Hg", "quadrupole_coupling_size_MHz": 149, "highest_NQR_line_MHz": 76.7}, "Br1": {"Vzz_1e21_V_per_m2": -18.9, "asymmetry": 0.57, "isotope": "79Br", "quadrupole_coupling_size_MHz": 141, "highest_NQR_line_MHz": 74.2}, "Br2": {"Vzz_1e21_V_per_m2": -18.5, "asymmetry": 0.56, "isotope": "79Br", "quadrupole_coupling_size_MHz": 138, "highest_NQR_line_MHz": 72.6}, "Br3": {"Vzz_1e21_V_per_m2": -3.23, "asymmetry": 0.67, "isotope": "79Br", "quadrupole_coupling_size_MHz": 24.1, "highest_NQR_line_MHz": 12.9}, "Br4": {"Vzz_1e21_V_per_m2": 28.2, "asymmetry": 0.12, "isotope": "79Br", "quadrupole_coupling_size_MHz": 211, "highest_NQR_line_MHz": 106}, "Br5": {"Vzz_1e21_V_per_m2": 16.3, "asymmetry": 0.21, "isotope": "79Br", "quadrupole_coupling_size_MHz": 122, "highest_NQR_line_MHz": 61.3}}}, "ground_state": {"method": "r²SCAN+rVV10", "program": "dft", "energy_above_hull_meV_per_atom": 21, "magnetic_order": "none"}, "run_times": {"this_property": ["r²SCAN+rVV10 single point with electric field gradients (18 atoms, 80 k-points): 35 s on 4 vCPUs (Intel Xeon)."]}}